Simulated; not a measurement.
{"formula": "Rb3TlCl6", "space_group": "P2_1/c", "property": "electric field gradients and quadrupole couplings", "method": {"name": "r²SCAN+rVV10", "program": "dft", "known_error": "In our tests on 74 crystals, 83 quadrupole couplings of various elements lay typically 10% from the measured ones, and within 25% four times in five, though small ones can be far off."}, "notes": ["The gradients are for atoms at rest. Vzz is the tensor's principal value of largest size. A coupling is the size of eQVzz/h, for the isotope's tabulated quadrupole moment Q (Stone, IAEA, INDC(NDS)-0833, 2021). A site's number counts its element's sites in the structure's order.", "Spin–orbit coupling is left out, which can move the gradients at and beside Tl. In our tests it moved some heavy elements' by next to nothing, and Bi's in Bi₂Se₃ by over half.", "We haven't compared a gradient at Tl1 and Tl2 with measurement, so the known error doesn't cover it.", "The remaining notes are on the crystal's structure and ground state.", "The gap of a halide in r²SCAN+rVV10 is typically 25 to 35% too narrow, by our tests."], "caution": "Some of these results are doubtful; see the notes after them.", "values": {"sites": {"Rb1": {"Vzz_1e21_V_per_m2": 2.11, "asymmetry": 0.47, "isotope": "87Rb", "quadrupole_coupling_size_MHz": 6.82, "highest_NQR_line_MHz": 3.53}, "Rb2": {"Vzz_1e21_V_per_m2": 3.15, "asymmetry": 0.21, "isotope": "87Rb", "quadrupole_coupling_size_MHz": 10.2, "highest_NQR_line_MHz": 5.12}, "Rb3": {"Vzz_1e21_V_per_m2": -1.91, "asymmetry": 0.83, "isotope": "87Rb", "quadrupole_coupling_size_MHz": 6.15, "highest_NQR_line_MHz": 3.41}, "Tl1": {"Vzz_1e21_V_per_m2": 11.2, "asymmetry": 0.6}, "Tl2": {"Vzz_1e21_V_per_m2": -5.67, "asymmetry": 0.28}, "Cl1": {"Vzz_1e21_V_per_m2": 10.7, "asymmetry": 0.03, "Vzz_axis": "towards a neighbouring Tl", "isotope": "35Cl", "quadrupole_coupling_size_MHz": 21.1, "highest_NQR_line_MHz": 10.6}, "Cl2": {"Vzz_1e21_V_per_m2": 14.9, "asymmetry": 0.08, "Vzz_axis": "towards a neighbouring Tl", "isotope": "35Cl", "quadrupole_coupling_size_MHz": 29.4, "highest_NQR_line_MHz": 14.7}, "Cl3": {"Vzz_1e21_V_per_m2": 12.7, "asymmetry": 0.13, "Vzz_axis": "towards a neighbouring Tl", "isotope": "35Cl", "quadrupole_coupling_size_MHz": 25.0, "highest_NQR_line_MHz": 12.5}, "Cl4": {"Vzz_1e21_V_per_m2": 13.4, "asymmetry": 0.11, "Vzz_axis": "towards a neighbouring Tl", "isotope": "35Cl", "quadrupole_coupling_size_MHz": 26.5, "highest_NQR_line_MHz": 13.3}, "Cl5": {"Vzz_1e21_V_per_m2": 12.0, "asymmetry": 0.12, "Vzz_axis": "towards a neighbouring Tl", "isotope": "35Cl", "quadrupole_coupling_size_MHz": 23.8, "highest_NQR_line_MHz": 11.9}, "Cl6": {"Vzz_1e21_V_per_m2": 10.9, "asymmetry": 0.01, "Vzz_axis": "towards a neighbouring Tl", "isotope": "35Cl", "quadrupole_coupling_size_MHz": 21.5, "highest_NQR_line_MHz": 10.7}}}, "structure": {"cell": {"a": 13.186, "b": 7.868, "c": 12.403, "beta": 107.83}, "sites": [["Rb", "4e", 0.0952, 0.0486, 0.3588], ["Rb", "4e", 0.316, 0.5642, 0.2623], ["Rb", "4e", 0.3176, 0.0697, 0.1166], ["Tl", "2a", 0, 0, 0], ["Tl", "2d", 0.5, 0, 0.5], ["Cl", "4e", 0.099, 0.2227, 0.6076], ["Cl", "4e", 0.1228, 0.4985, 0.376], ["Cl", "4e", 0.1276, 0.6907, 0.6509], ["Cl", "4e", 0.3464, 0.7012, 0.0064], ["Cl", "4e", 0.348, 0.2086, 0.3932], ["Cl", "4e", 0.4987, 0.6404, 0.8075]], "relaxed_in": "r²SCAN+rVV10", "starting_structure": "a measured one from the Crystallography Open Database"}, "ground_state": {"method": "r²SCAN+rVV10", "program": "dft", "energy_above_hull_meV_per_atom": 0, "magnetic_order": "none"}, "notes_on_the_results": {"notes": ["By Löwdin's projections, Cl2's p orbital along the axis of Vzz holds 1.67 electrons, and the two across it 1.94 each on average; Cl3's p orbital along the axis of Vzz holds 1.70 electrons, and the two across it 1.94 each on average; Cl4's p orbital along the axis of Vzz holds 1.68 electrons, and the two across it 1.94 each on average. These counts move charge from anions to cations, so they compare only between sites with like neighbours, and to about 0.03 electron. In our tests such counts followed large changes of a gradient, but not always those of about 10%.", "Where the asymmetry is near 1, Vzz's sign and axis say little."]}, "run_times": {"this_property": ["r²SCAN+rVV10 single point with electric field gradients (40 atoms, 36 k-points): 30 s on 16 vCPUs (AMD EPYC).", "r²SCAN+rVV10 single point (40 atoms, 36 k-points): 47 s on 16 vCPUs (AMD EPYC).", "Together these used 21 vCPU-minutes."]}}